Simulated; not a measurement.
{"material": "Re(0001) on B-ended TiB₂(0001) (aluminium diboride structure)", "family": "metal films on borides", "design": {"metal": "Re(0001)", "substrate": "TiB2(0001):B"}, "interface": "Re(0001) on B-ended TiB₂(0001) (aluminium diboride structure)", "metal_structure": "hcp", "model": "A clean film on a clean face, at 0 K. It is strained to a common cell with at least six of its atoms to a layer, and never to a smaller one or a multiple of that, even where the two lattices match, so it usually meets the face at many different sites. The work of adhesion is the work to part them, or twice the metal's surface energy if that is less. The contact angle follows from it by the Young–Dupré equation.", "method": "r²SCAN+rVV10 with PAW at 450 eV, in the DFT code. The learned potential PET-MAD searched for the face's reconstruction and the film's placing, and DFT relaxed the lowest that it found, with the ceramic's lower half held and the film's outer layers rigid. There is no dipole correction. Each material's crystal and surface energy, and an insulator's band edges, were calculated once beforehand, and aren't among this design's timed runs.", "check_against_measurements": {"summary": "The work of adhesion was compared with published wetting, mostly read at second hand (Samsonov 1973, Passerone 2006 and 2007, and others). Nearly all is of liquid drops, whose works were divided by 0.78, the median ratio of the liquids' measured tensions to the calculated surface energies. On 18 pairs, changes were 1.21 J/m² off, against 1.36 for predicting none. All 18 were calculated to wet fully, though 13 were measured at over 90°, perhaps on oxidised faces. Each value is then twice the metal's surface energy, whatever the substrate. With one disputed pair, Cu on TiB₂, the method is no better than predicting no change. The height is unchecked. Those pairs are all on TiB₂, ZrB₂ and HfB₂, so the other borides are unchecked, as are films of Sb, Bi and compounds.", "properties": {"work of adhesion": {"bar": "missed, with an error in a change of 1.21 J/m² where at most 0.45 was allowed, and 55% of signs right where 80% were needed", "least_change_taken_as_resolved": "1.3 J/m²"}}}, "known_limit": "The work to part is the strained film's, while the metal's surface energy is the unstrained one. The contact angle, the cap on the work of adhesion and any interface energy therefore mix the two, and may be biased where the strain changes the film's area by over 5%, as it does in this cell. The size of that bias wasn't calculated.", "work_of_adhesion_J_per_m2": 5.34, "work_to_part_J_per_m2": 5.34, "work_to_part_before_sides_relax_J_per_m2": 6.12, "work_to_part_by_PET_MAD_J_per_m2": 4.64, "given_back_as_sides_relax_J_per_m2": {"film": 0.42, "ceramic": 0.36}, "contact_angle_degrees": 48, "metal_surface_energy_J_per_m2": 3.21, "ceramic_surface_energy_mean_of_both_faces_J_per_m2": 4.68, "first_layer_above_highest_ceramic_atom_angstrom": 1.92, "first_layer_to_nearest_ceramic_atom": {"Re–Ti": {"least_angstrom": 3.1, "mean_angstrom": 3.81, "film_atoms": 9, "film_atoms_near_the_least": 1, "near_means_within_angstrom": 0.35}, "Re–B": {"least_angstrom": 2.14, "mean_angstrom": 2.28, "film_atoms": 9, "film_atoms_near_the_least": 9, "near_means_within_angstrom": 0.35}}, "in_the_top_angstrom_of_a_cell_of_the_bare_face": "2 B", "area_angstrom2": 55.4, "film_principal_strains": [-0.0315, -0.0316], "angle_as_laid_between_film_shortest_in_plane_bond_and_face_shortest_repeat_degrees": 19.1, "k_mesh": [4, 4, 1], "structure_relaxed_by_PET_MAD": {"cell_angstrom": [[-7.556, 2.618, 0.0], [1.511, -7.853, 0.0], [0.0, 0.0, 27.777]], "elements": ["Ti", "Ti", "Ti", "Ti", "Ti", "Ti", "Ti", "B", "B", "B", "B", "B", "B", "B", "B", "B", "B", "B", "B", "B", "B", "Ti", "Ti", "Ti", "Ti", "Ti", "Ti", "Ti", "B", "B", "B", "B", "B", "B", "B", "B", "B", "B", "B", "B", "B", "B", "Ti", "Ti", "Ti", "Ti", "Ti", "Ti", "Ti", "B", "B", "B", "B", "B", "B", "B", "B", "B", "B", "B", "B", "B", "B", "Re", "Re", "Re", "Re", "Re", "Re", "Re", "Re", "Re", "Re", "Re", "Re", "Re", "Re", "Re", "Re", "Re", "Re", "Re", "Re", "Re", "Re", "Re", "Re", "Re", "Re", "Re", "Re", "Re", "Re", "Re", "Re", "Re", "Re", "Re", "Re"], "positions_angstrom": [[-3.022, -5.235, 5.5], [-4.534, -2.617, 5.5], [-6.045, 0.0, 5.5], [0.0, -5.235, 5.5], [-1.511, -2.617, 5.5], [-3.022, 0.0, 5.5], [-6.045, -5.235, 5.5], [-3.022, -3.49, 7.03], [-4.534, -0.872, 7.03], [-6.045, 1.745, 7.03], [0.0, -3.49, 7.03], [-1.511, -0.872, 7.03], [-1.511, -6.108, 7.03], [-6.045, -3.49, 7.03], [-1.511, -4.363, 7.03], [-3.022, -1.745, 7.03], [-4.534, 0.873, 7.03], [-6.045, -1.745, 7.03], [0.0, -1.745, 7.03], [0.0, -6.98, 7.03], [-4.534, -4.363, 7.03], [-3.022, -5.235, 8.648], [-4.534, -2.618, 8.648], [-6.045, -0.0, 8.648], [-0.0, -5.235, 8.648], [-1.511, -2.618, 8.648], [-3.022, -0.0, 8.648], [0.0, 0.0, 8.648], [-3.022, -3.494, 10.259], [-4.535, -0.873, 10.266], [-6.041, 1.746, 10.259], [0.002, -3.492, 10.267], [-1.51, -0.873, 10.244], [-1.513, -6.106, 10.259], [-6.043, -3.488, 10.267], [-1.513, -4.364, 10.258], [-3.02, -1.745, 10.263], [-4.533, 0.876, 10.258], [-6.044, -1.745, 10.24], [0.0, -1.742, 10.262], [-0.001, -6.981, 10.263], [-4.53, -4.364, 10.259], [-3.02, -5.235, 11.911], [-4.516, -2.616, 11.858], [-6.051, 0.013, 11.857], [-0.006, -5.248, 11.859], [-1.497, -2.631, 11.857], [-3.039, -0.003, 11.857], [0.008, 0.017, 11.856], [-2.986, -3.478, 13.483], [-4.567, -0.935, 13.605], [-6.072, 1.766, 13.482], [0.075, -3.487, 13.616], [-1.509, -0.874, 13.273], [-1.515, -6.147, 13.483], [-6.078, -3.43, 13.601], [-1.473, -4.382, 13.504], [-2.956, -1.725, 13.553], [-4.564, 0.848, 13.499], [-6.044, -1.746, 13.279], [-0.047, -1.7, 13.545], [-0.008, -7.048, 13.558], [-4.536, -4.323, 13.502], [-8.058, -3.516, 15.607], [-9.072, 1.745, 15.445], [-5.516, -4.356, 15.64], [-8.578, -0.906, 15.65], [-6.581, 0.874, 15.599], [-10.582, -2.62, 15.032], [-6.049, -1.747, 15.446], [-11.612, 2.638, 15.645], [-11.069, 0.02, 15.602], [-10.06, 2.911, 17.748], [-9.592, 0.308, 17.749], [-7.571, 2.015, 17.745], [-9.09, -2.332, 17.764], [-7.059, -0.596, 17.774], [-12.597, 3.798, 17.757], [-6.542, -3.193, 17.773], [-12.109, 1.171, 17.774], [-11.58, -1.465, 17.756], [-8.065, -3.492, 20.052], [-9.072, 1.743, 20.052], [-5.546, -4.364, 20.052], [-8.568, -0.874, 20.052], [-6.553, 0.871, 20.052], [-10.583, -2.619, 20.052], [-6.05, -1.747, 20.052], [-11.591, 2.616, 20.052], [-11.087, -0.002, 20.052], [-10.08, 2.907, 22.277], [-9.576, 0.289, 22.277], [-7.561, 2.034, 22.277], [-9.072, -2.328, 22.277], [-7.057, -0.583, 22.277], [-12.598, 3.779, 22.277], [-6.553, -3.201, 22.277], [-12.094, 1.162, 22.277], [-11.591, -1.456, 22.277]]}, "structure_relaxed_by_DFT": {"cell_angstrom": [[-7.556, 2.618, 0.0], [1.511, -7.853, 0.0], [0.0, 0.0, 27.777]], "elements": ["Ti", "Ti", "Ti", "Ti", "Ti", "Ti", "Ti", "B", "B", "B", "B", "B", "B", "B", "B", "B", "B", "B", "B", "B", "B", "Ti", "Ti", "Ti", "Ti", "Ti", "Ti", "Ti", "B", "B", "B", "B", "B", "B", "B", "B", "B", "B", "B", "B", "B", "B", "Ti", "Ti", "Ti", "Ti", "Ti", "Ti", "Ti", "B", "B", "B", "B", "B", "B", "B", "B", "B", "B", "B", "B", "B", "B", "Re", "Re", "Re", "Re", "Re", "Re", "Re", "Re", "Re", "Re", "Re", "Re", "Re", "Re", "Re", "Re", "Re", "Re", "Re", "Re", "Re", "Re", "Re", "Re", "Re", "Re", "Re", "Re", "Re", "Re", "Re", "Re", "Re", "Re", "Re", "Re"], "positions_angstrom": [[-3.022, -5.235, 5.5], [-4.534, -2.617, 5.5], [-6.045, 0.0, 5.5], [0.0, -5.235, 5.5], [-1.511, -2.617, 5.5], [-3.022, 0.0, 5.5], [-6.045, -5.235, 5.5], [-3.022, -3.49, 7.03], [-4.534, -0.872, 7.03], [-6.045, 1.745, 7.03], [0.0, -3.49, 7.03], [-1.511, -0.872, 7.03], [-1.511, -6.108, 7.03], [-6.045, -3.49, 7.03], [-1.511, -4.363, 7.03], [-3.022, -1.745, 7.03], [-4.534, 0.873, 7.03], [-6.045, -1.745, 7.03], [0.0, -1.745, 7.03], [0.0, -6.98, 7.03], [-4.534, -4.363, 7.03], [-3.022, -5.235, 8.648], [-4.534, -2.618, 8.648], [-6.045, 0.0, 8.648], [0.0, -5.235, 8.648], [-1.511, -2.618, 8.648], [-3.022, 0.0, 8.648], [0.0, 0.0, 8.648], [-3.023, -3.493, 10.255], [-4.537, -0.871, 10.258], [-6.042, 1.746, 10.255], [0.001, -3.494, 10.259], [-1.511, -0.872, 10.244], [-1.512, -6.105, 10.254], [-6.042, -3.487, 10.257], [-1.514, -4.364, 10.253], [-3.02, -1.746, 10.255], [-4.533, 0.876, 10.253], [-6.044, -1.745, 10.246], [0.001, -1.743, 10.254], [-0.001, -6.981, 10.256], [-4.53, -4.364, 10.252], [-3.021, -5.235, 11.9], [-4.516, -2.612, 11.854], [-6.056, 0.012, 11.854], [-0.003, -5.252, 11.855], [-1.501, -2.634, 11.851], [-3.041, 0.002, 11.851], [0.012, 0.017, 11.85], [-2.971, -3.472, 13.46], [-4.559, -0.924, 13.569], [-6.085, 1.78, 13.456], [0.06, -3.482, 13.578], [-1.511, -0.872, 13.243], [-1.519, -6.158, 13.46], [-6.072, -3.44, 13.563], [-1.463, -4.391, 13.482], [-2.967, -1.724, 13.513], [-4.581, 0.846, 13.481], [-6.044, -1.744, 13.271], [-0.043, -1.705, 13.506], [-0.003, -7.037, 13.519], [-4.532, -4.306, 13.478], [-8.048, -3.509, 15.579], [-9.072, 1.745, 15.394], [-5.51, -4.371, 15.632], [-8.594, -0.904, 15.643], [-6.58, 0.863, 15.567], [-10.583, -2.618, 15.001], [-6.048, -1.747, 15.414], [-11.603, 2.652, 15.64], [-11.079, 0.025, 15.574], [-10.052, 2.905, 17.726], [-9.588, 0.311, 17.725], [-7.572, 2.011, 17.72], [-9.092, -2.33, 17.72], [-7.05, -0.597, 17.739], [-12.588, 3.8, 17.711], [-6.541, -3.192, 17.736], [-12.106, 1.165, 17.74], [-11.577, -1.477, 17.708], [-8.061, -3.494, 20.048], [-9.068, 1.741, 20.048], [-5.542, -4.366, 20.048], [-8.565, -0.876, 20.048], [-6.55, 0.869, 20.048], [-10.58, -2.621, 20.048], [-6.046, -1.749, 20.048], [-11.587, 2.614, 20.048], [-11.084, -0.004, 20.048], [-10.076, 2.905, 22.273], [-9.572, 0.287, 22.273], [-7.557, 2.032, 22.273], [-9.068, -2.33, 22.273], [-7.054, -0.585, 22.273], [-12.595, 3.777, 22.273], [-6.55, -3.203, 22.273], [-12.091, 1.16, 22.273], [-11.587, -1.458, 22.273]]}, "run_times": ["search of a film's placings with PET-MAD (99 atoms): 55 s on 16 vCPUs (AMD EPYC).", "r²SCAN+rVV10 relaxation of a slab, 5 runs (36 to 99 atoms): 43 to 241 s each on 16 vCPUs (AMD EPYC, Intel Xeon)."]}